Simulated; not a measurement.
{"film": "amorphous InGaZnO₄", "defect": "an oxygen vacancy", "method": "Plane-wave PAW DFT in VASP 6.6.1, with the potentials In_d, Ga_d_GW, Zn, O and H, at 450 eV, in a periodic amorphous cell of about 72 metal atoms, made self-consistent at the one k-point (¼, ¼, ¼). Each run begins with a rough one in PBEsol, which in a charged cell gives a BRMIX warning, as it starts from neutral atoms. Every run is a single point at a structure that r²SCAN relaxed in our DFT code, in a cell that a learned potential had quenched. A defect's structure is a minimum from a search about one site. It needn't be the lowest there, nor its charge the stable one. The cell has one defect for about 100 O, and a uniform background cancels any charge. Its O are matched to the perfect film's by the least movement, which also names any vacant site, and a distance from the defect is from the nearest of that site and its H. r²SCAN and LAK are meta-GGAs, and HSE06 is a screened hybrid. A shift is a core electron's binding energy, as XPS sees it, less its element's mean in the perfect cell. An initial-state shift has no hole, and is that of the depth of r²SCAN's 1s level, for the metals too. A shift with the hole comes from the cost in total energy of taking an electron from one atom's O 1s, In 3d, Ga 2p or Zn 2p shell and out of the cell, while the valence electrons relax, without spin, and the atoms and the other core electrons are held. That cost less the 1s level's depth is set against its mean over eight O, or two atoms of that metal, drawn at random from the perfect cell, and the difference is added to the initial-state shift. A defect's cell is aligned with the perfect one on the levels of the half of the atoms that lie furthest from the defect. The atoms described are any hydroxyl's O, the nearest metal to any H on metal and, where electrons are trapped, the nearby metal or pair of metals whose spheres gain most s electrons in r²SCAN. Beside an H, those must also match the metals that hold the electrons in our DFT code. If that leaves no O or no metal, the most changed one is added, which is that within 4 Å whose 1s level the defect moves most, up or down. In, Ga and Zn count as bonded to O within 2.65, 2.35 and 2.5 Å, and to H within 2.45, 2.2 and 2.25, and H to O within 1.3.", "film's_making": "The film is modelled by 8 cubic, periodic and stoichiometric cells of 168 atoms, with no surface and no hydrogen of their own. A learned potential cooled each from a melt, at 10 K/ps from 1,900 to 700 K, at no pressure. r²SCAN relaxed the cells to zero pressure, though a cube keeps a shear stress of about 1 GPa, and aged them: it put a vacancy (neutral, and +2) or a proton at each O, or a hydride beside each metal atom, relaxed, undid that and relaxed again, and kept any form that was over 0.04 eV lower with no O–O or metal–metal bond. A wider search can still find lower ones. A sputtered or ALD film isn't made so, and its structure may differ.", "known_errors": "An initial-state shift can have the wrong sign beside a defect: in our first 450 or so defects, r²SCAN's hole added 0.4 to 1.0 eV at a hydroxyl, and took 0.3 to 1.0 eV from a metal with trapped electrons, 0.2 ± 0.1 from a hydride's metal and 0.1 ± 0.2 from an O beside a vacancy. Beside a charged defect that was alone, with no free carriers, the shifts would be roughly 0.2 eV higher for each positive charge and lower for each negative one, which can be 100% of them, and that isn't added. The few drawn atoms leave the zero of the shifts with a hole unsure by about 0.04 eV, or 8% of a shift of 0.5 eV. In five defects' cells, a cutoff of 600 eV or four k-points moved r²SCAN's shifts by at most 0.01 eV, or 2% of their mean size. Between gases, such shifts were within about 5% of those of PySCF with all electrons, though each metal had only two or three gases. No larger cell was tried, and no second code has repeated a film.", "lab_check": "Against hydroxyls' measured O 1s shifts in eight crystalline hydroxides and oxyhydroxides, r²SCAN's were 14% (0.16 eV) off on average, mostly too small, which passes our bar of 25%. LAK's and HSE06's were 12% off. In amorphous InGaZnO₄, ZnGa₂O₄ and ZnAl₂O₄, seven separations of O 1s from a metal's line, less the same in that metal's own oxide, were 92% (0.23 eV) off in r²SCAN, which misses that bar, though the sources themselves scatter by 0.1 to 0.3 eV. The shifts of metal–metal bonds in GaSe and InSe had the right sign and were 33% too small, but are too few for a test. No shift at a vacancy or a hydride was checked.", "series": "XPS shifts: oxygen vacancies in amorphous InGaZnO₄", "cell": {"name": "cell 4, site 122", "atoms_with_no_defect": "In24 Ga24 Zn24 O96", "side_Å": 12.96, "film's_density_g/cm³": 5.84}, "charge": "0", "metals_about_the_vacant_site_in_the_perfect_film": "In2Zn", "atoms_within_4_Å_of_the_defect_or_described_below,_by_their_numbers_in_this_cell,_xyz_in_Å": "the vacant site: 0.00 0.00 0.00; Zn 54: -1.27 1.12 -0.41; In 0: 1.58 0.72 -0.63; In 15: 0.20 -1.05 1.91; O 160: 2.18 -0.29 1.44; O 84: -2.06 -0.33 -1.64; Zn 61: -0.33 -0.77 -2.55; O 82: -1.82 -1.49 1.44; O 132: 1.16 0.42 -2.71; O 99: -0.50 2.61 1.37; Zn 53: -2.54 -1.76 -0.46; O 113: 2.32 -2.06 -0.71; O 90: -0.10 -2.58 -1.95; O 148: -2.97 1.18 0.92; O 89: -1.42 2.65 -1.60; O 140: 0.32 -3.20 1.16; Ga 36: 0.91 -3.29 -0.58; O 120: -0.78 0.36 3.36; Zn 59: 0.28 1.89 2.94; O 76: 1.45 3.02 -1.06; Ga 24: 0.55 3.74 0.36; Ga 40: 3.50 -1.61 0.80; In 20: -3.10 -0.24 2.50", "about_this_form": ["In r²SCAN this form's highest filled level lies 0.3 to 0.7 eV under the conduction edge. "], "atoms": [{"line": "O 1s of atom 82", "is": "the most changed O within 4 Å", "neighbours_(and_how_many_O_each_metal_has)": "Zn at 2.04 Å (4 O), In at 2.08 Å (5 O), Zn at 2.09 Å (4 O), In at 2.11 Å (5 O)", "from_the_defect_Å": 2.75, "in_the_perfect_film": "Zn at 2.02 Å (4 O), Zn at 2.04 Å (4 O), In at 2.06 Å (5 O), In at 2.16 Å (6 O)", "moved_from_there_Å": 0.14, "initial-state_shift_in_r²SCAN_eV": -0.09, "of_which_the_change_from_the_perfect_film_eV": 0.34, "shift_with_the_hole_eV": {"r²SCAN": -0.36, "LAK": -0.43, "HSE06": -0.39}}, {"line": "In 3d of atom 0", "is": "a metal with a share of the trapped electrons", "neighbours": "O at 2.15, 2.20, 2.35 and 2.37 Å; nearest metal Zn at 2.88 Å", "from_the_defect_Å": 1.84, "in_the_perfect_film": "O at 2.05, 2.11, 2.11, 2.25 and 2.32 Å; nearest metal Zn at 3.12 Å", "moved_from_there_Å": 0.29, "s_electrons_gained_in_r²SCAN": 0.15, "initial-state_shift_in_r²SCAN_eV": 0.55, "of_which_the_change_from_the_perfect_film_eV": 0.25, "shift_with_the_hole_eV": {"r²SCAN": -0.22, "LAK": -0.14, "HSE06": -0.29}}], "other_atoms_within_4_Å": {"columns": "the atom (and its neighbours), its distance from the defect in Å, its initial-state shift in r²SCAN, and the change in that from the perfect film, in eV", "rows": ["Zn 54 (4 O) 1.74 0.42 0.66", "In 15 (5 O, was 6 O) 2.19 0.29 0.41", "O 160 (In3Ga) 2.62 0.28 0.22", "O 84 (GaZn3) 2.66 -0.11 0.15", "Zn 61 (4 O) 2.69 -0.15 0.23", "O 132 (InGaZn) 2.98 -0.20 -0.03", "O 99 (GaZn3, was GaZn2) 2.98 0.49 0.12", "Zn 53 (4 O) 3.12 -0.28 0.07", "O 113 (Ga3) 3.19 0.38 -0.07", "O 90 (GaZn2) 3.24 -0.08 0.10", "O 148 (In2Zn2) 3.32 0.59 0.00", "O 89 (InZn2) 3.40 -0.60 -0.04", "O 140 (In2GaZn) 3.42 0.17 0.06", "Ga 36 (4 O) 3.46 -0.04 0.01", "O 120 (In2GaZn) 3.47 0.43 0.06", "Zn 59 (3 O) 3.51 0.83 0.03", "O 76 (InGaZn2) 3.52 0.45 -0.13", "Ga 24 (4 O) 3.80 0.14 -0.01", "Ga 40 (5 O) 3.93 0.04 0.02", "In 20 (5 O) 3.99 0.25 0.16"]}, "initial-state_shifts_in_r²SCAN_of_the_cell's_95_O": {"mean_change_from_the_perfect_film_of_the_12_within_4_Å_eV": 0.06, "greatest_eV": {"here": 1.11, "at_the_same_sites_in_the_perfect_film": 1.13}, "number_over_+0.8_eV": {"here": 2, "at_the_same_sites_in_the_perfect_film": 1}}, "mean_seconds_for_one_hole_on_16_vCPUs,_with_the_last_two_starting_from_r²SCAN's_orbitals": {"the start in PBEsol": 314, "r²SCAN": 462, "LAK": 538, "HSE06": 2485}, "run_times": ["r²SCAN ground state, with core levels and field gradients, in VASP, 2 runs (167 to 168 atoms): 784 to 1,881 s each on 16 vCPUs (AMD EPYC, Intel Xeon).", "single points with a core hole in r²SCAN, then LAK, then HSE06, in VASP, 2 runs (167 atoms): 3,192 to 4,408 s each on 16 vCPUs (AMD EPYC, Intel Xeon).", "LAK ground state, with core levels and field gradients, in VASP (167 atoms): 880 s on 16 vCPUs (AMD EPYC).", "HSE06 ground state, with core levels and field gradients, in VASP (167 atoms): 2,986 s on 16 vCPUs (AMD EPYC)."]}